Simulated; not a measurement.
{"formula": "Zr5Sn3Se", "space_group": "P6_3/mcm", "property": "surface energy and work function", "of": {"face": "(0 0 0 1)", "terminations": ["Zr2Se, with Zr3Sn3 at 1.51 Å beneath it as cut", "Zr3Sn3, with Zr2Se at 1.51 Å beneath it as cut"]}, "method": {"name": "r²SCAN on a slab", "program": "dft", "known_error": "In our r²SCAN tests, work functions were 0.2 eV too low on average and up to 0.7 (37 faces of 16 crystals), and five elements' mean surface energies within 21% of measurement; compounds' are untested."}, "notes": ["The surface stress is rough: in our test on one face of a metal, it went from 0.8 to 1.9 N/m with the mesh and the thickness.", "The cut breaks 21.8 Zr–Zr (3.03 to 3.78 Å), 18.6 Zr–Sn (3.05 to 3.24 Å) and 4.7 Zr–Se (2.72 Å) bonds per nm², besides 4.7 Sn–Sn (3.52 Å) and 1.6 Se–Se (3.03 Å) contacts, for the two new faces together.", "The slab's two sides differ, so its energy and stress are their means, and any pair of numbers is in the order of the terminations.", "The slab is bare and stoichiometric. A learned potential (PET-OMat) chose its cut and starting positions, from which r²SCAN relaxed it, with its middle held. A reconstruction may have been missed, and no other thickness was tried.", "The values leave out spin–orbit coupling."], "structure": {"cell": {"a": 8.62, "c": 6.056}, "sites": [["Zr", "4d", "1/3", "2/3", 0], ["Zr", "6g", 0.2626, 0, 0.25], ["Sn", "6g", 0.6038, 0, 0.25], ["Se", "2b", 0, 0, 0]], "relaxed_in": "r²SCAN", "starting_structure": "a calculated one from the Materials Project", "slab": {"atoms": 36, "thickness_A": 12.1, "surface_cell": {"a": 8.62, "b": 8.62, "gamma": 120.0}}}, "values": {"mean_surface_energy_J_per_m2": 1.46, "work_function_eV": [3.06, 3.89], "mean_tensile_surface_stress_averaged_over_directions_N_per_m": 1.2, "outer_atoms_move_out_from_slab_middle_A": [{"Zr": -0.2, "Se": 0.23}, {"Zr": -0.25, "Sn": 0.04}]}, "ground_state": {"method": "r²SCAN", "program": "dft", "energy_above_hull_meV_per_atom": 0, "magnetic_order": "none"}, "notes_on_the_results": {"notes": ["Another cut of this face gives 1.43 J/m².", "Another cut of this face gives 1.44 J/m², as the mean of its two sides."]}, "run_times": {"this_property": ["The learned potential PET-OMat, first guess at the structure, which DFT may not use (18 atoms): 9 s on 4 vCPUs (Intel Xeon).", "The learned potential PET-OMat, screening and relaxations of candidate slabs, 4 runs: from 59 s (at most 152 atoms, 1 face) to 3.4 min (at most 112 atoms, 11 faces) on 16 vCPUs (AMD EPYC), summing to 7.2 min.", "r²SCAN relaxation in a fixed cell (90 atoms, 12 k-points, cell with vacuum, 5 steps): 7 s on one H100 GPU.", "r²SCAN relaxation in a fixed cell (72 atoms, 15 k-points, cell with vacuum, 6 steps): 5.1 min on 16 vCPUs (Intel Xeon).", "r²SCAN single point, 4 runs: from 82 s (36 atoms, 308 k-points) to 2.5 min (90 atoms, 24 k-points, cell with vacuum) on 16 vCPUs (AMD EPYC), summing to 7.8 min.", "r²SCAN relaxation in a fixed cell, 3 runs (36 atoms, cell with vacuum): from 26 s (25 k-points, 4 steps) to 68 s (30 k-points, 7 steps) on 16 vCPUs (AMD EPYC), summing to 2.2 min.", "r²SCAN single point, 5 runs: from 20 s (18 atoms, 539 k-points) to 52 s (36 atoms, 63 k-points, cell with vacuum) on 16 vCPUs (AMD EPYC), summing to 3.2 min.", "Together these used 6.8 vCPU-hours and 7 s of an H100.", "These runs were for 5 cuts of its faces together."]}}